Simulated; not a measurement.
{"series": "Ions by the loss of Me from AuMeₙ(PMe3), in the gas", "what_changes": "the number of Me ligands, n", "about": "These values are gathered from the members' own records, and the series may have further members that aren't given here. A pair of members is compared in the methods that have both. The methods disagree on it if two put it in opposite orders, each by more than any stated margin, and it's otherwise too close to tell if one is within that margin. Signs are counted likewise. A percentage is null where the mean size is within the margin. Agreement between methods doesn't show that they're right.", "quantities": [{"quantity": "the threshold at 0 K of dissociative attachment, with the electron on what is lost, in eV", "methods_and_checks": ["A threshold is the least energy that an electron has to bring for the parts at rest, with no barrier or resonance calculated, and a negative one means that the step gives out energy. Single points in PySCF, in a triple-zeta basis with diffuse functions (quadruple zeta for CCSD(T)), on ωB97X-D3(BJ) structures, with a shared spin–orbit shift and, unless the value is vertical, zero-point energy. A member may never have been made. Each ion has the lowest form that any start reached. Other isomers weren't searched for, and may lie lower. Thresholds of attachment aren't checked against measurements."], "members": [{"member": "e⁻ + AuMe(PMe3) → Au(PMe3) + CH3⁻", "ωB97M-V": 3.23, "PBE0-D3(BJ)": 3.26, "r²SCAN-D4": 3.18, "B2GP-PLYP-D3(BJ)": 3.3, "CCSD(T)": 3.2}, {"member": "e⁻ + AuMe2(PMe3) → AuMe(PMe3) + CH3⁻", "ωB97M-V": 0.16, "PBE0-D3(BJ)": 0.31, "r²SCAN-D4": 0.37, "B2GP-PLYP-D3(BJ)": 0.2}, {"member": "e⁻ + AuMe3(PMe3) → AuMe2(PMe3) + CH3⁻", "ωB97M-V": 2.43, "PBE0-D3(BJ)": 2.49, "r²SCAN-D4": 2.4, "B2GP-PLYP-D3(BJ)": 2.49, "CCSD(T)": 2.44}], "agreement": {"margin": 0.05, "all methods": {"on_each_member's_sign": {"agree": 3, "disagree": 0}, "on_each_pair's_order": {"agree": 3, "disagree": 0}}, "PBE0-D3(BJ) against ωB97M-V": {"on_each_member's_sign": {"agree": 3, "disagree": 0}, "on_each_pair's_order": {"agree": 3, "disagree": 0}, "mean_difference": 0.08, "mean_absolute_difference_as_percent_of_the_mean_size": 4.1, "mean_absolute_difference_in_changes_between_members_as_percent_of_their_mean_size": 3.9}, "r²SCAN-D4 against ωB97M-V": {"on_each_member's_sign": {"agree": 3, "disagree": 0}, "on_each_pair's_order": {"agree": 3, "disagree": 0}, "mean_difference": 0.0433, "mean_absolute_difference_as_percent_of_the_mean_size": 5.0, "mean_absolute_difference_in_changes_between_members_as_percent_of_their_mean_size": 8.5}, "B2GP-PLYP-D3(BJ) against ωB97M-V": {"on_each_member's_sign": {"agree": 3, "disagree": 0}, "on_each_pair's_order": {"agree": 3, "disagree": 0}, "mean_difference": 0.0567, "mean_absolute_difference_as_percent_of_the_mean_size": 2.9, "mean_absolute_difference_in_changes_between_members_as_percent_of_their_mean_size": 1.0}, "CCSD(T) against ωB97M-V": {"on_each_member's_sign": {"agree": 2, "disagree": 0}, "on_each_pair's_order": {"agree": 1, "disagree": 0}, "mean_difference": -0.01, "mean_absolute_difference_as_percent_of_the_mean_size": 0.7, "mean_absolute_difference_in_changes_between_members_as_percent_of_their_mean_size": 5.0}}}, {"quantity": "the threshold at 0 K of dissociative ionisation, in eV", "methods_and_checks": ["A threshold is the least energy that an electron has to bring for the parts at rest, with no barrier or resonance calculated, and a negative one means that the step gives out energy. Single points in PySCF, in a triple-zeta basis with diffuse functions (quadruple zeta for CCSD(T)), on ωB97X-D3(BJ) structures, with a shared spin–orbit shift and, unless the value is vertical, zero-point energy. A member may never have been made. Each ion has the lowest form that any start reached. Other isomers weren't searched for, and may lie lower. The check that follows covers only the members that are marked as within it. On 16 measured thresholds of dissociative ionisation (of halomethanes, three hydrides and three carbonyls), ωB97M-V is off by a mean of 0.25 eV (2.1%), which passes the limit of 3% that was set beforehand, as do its trends."], "members": [{"member": "e⁻ + AuMe(PMe3) → Au(PMe3)⁺ + CH3 + 2 e⁻", "ωB97M-V": 8.81, "PBE0-D3(BJ)": 8.76, "r²SCAN-D4": 8.72, "B2GP-PLYP-D3(BJ)": 8.81, "CCSD(T)": 8.88}, {"member": "e⁻ + AuMe2(PMe3) → AuMe(PMe3)⁺ + CH3 + 2 e⁻", "ωB97M-V": 7.93, "PBE0-D3(BJ)": 7.87, "r²SCAN-D4": 7.82, "B2GP-PLYP-D3(BJ)": 7.89}, {"member": "e⁻ + AuMe3(PMe3) → AuMe2(PMe3)⁺ + CH3 + 2 e⁻", "ωB97M-V": 8.3, "PBE0-D3(BJ)": 8.18, "r²SCAN-D4": 8.09, "B2GP-PLYP-D3(BJ)": 8.18, "CCSD(T)": 8.32}], "agreement": {"margin": 0.05, "all methods": {"on_each_member's_sign": {"agree": 3, "disagree": 0}, "on_each_pair's_order": {"agree": 3, "disagree": 0}}, "PBE0-D3(BJ) against ωB97M-V": {"on_each_member's_sign": {"agree": 3, "disagree": 0}, "on_each_pair's_order": {"agree": 3, "disagree": 0}, "mean_difference": -0.0767, "mean_absolute_difference_as_percent_of_the_mean_size": 0.9, "mean_absolute_difference_in_changes_between_members_as_percent_of_their_mean_size": 8.0}, "r²SCAN-D4 against ωB97M-V": {"on_each_member's_sign": {"agree": 3, "disagree": 0}, "on_each_pair's_order": {"agree": 3, "disagree": 0}, "mean_difference": -0.137, "mean_absolute_difference_as_percent_of_the_mean_size": 1.6, "mean_absolute_difference_in_changes_between_members_as_percent_of_their_mean_size": 13.6}, "B2GP-PLYP-D3(BJ) against ωB97M-V": {"on_each_member's_sign": {"agree": 3, "disagree": 0}, "on_each_pair's_order": {"agree": 3, "disagree": 0}, "mean_difference": -0.0533, "mean_absolute_difference_as_percent_of_the_mean_size": 0.6, "mean_absolute_difference_in_changes_between_members_as_percent_of_their_mean_size": 13.6}, "CCSD(T) against ωB97M-V": {"on_each_member's_sign": {"agree": 2, "disagree": 0}, "on_each_pair's_order": {"agree": 1, "disagree": 0}, "mean_difference": 0.045, "mean_absolute_difference_as_percent_of_the_mean_size": 0.5, "mean_absolute_difference_in_changes_between_members_as_percent_of_their_mean_size": 9.8}}}, {"quantity": "the threshold at 0 K of dissociative attachment, with the electron on what remains, in eV", "methods_and_checks": ["A threshold is the least energy that an electron has to bring for the parts at rest, with no barrier or resonance calculated, and a negative one means that the step gives out energy. Single points in PySCF, in a triple-zeta basis with diffuse functions (quadruple zeta for CCSD(T)), on ωB97X-D3(BJ) structures, with a shared spin–orbit shift and, unless the value is vertical, zero-point energy. A member may never have been made. Each ion has the lowest form that any start reached. Other isomers weren't searched for, and may lie lower. Thresholds of attachment aren't checked against measurements."], "members": [{"member": "e⁻ + AuMe(PMe3) → Au(PMe3)⁻ (as loosely held pieces) + CH3", "note": "Au(PMe3)⁻ has 1 stretched or broken Au–P bond (4.49 Å). Without the long bond, its pieces are Au (Hirshfeld charge -0.79) and C3H9P (Hirshfeld charge -0.21). So this value isn't comparable with an intact ion's.", "ωB97M-V": 2.21, "PBE0-D3(BJ)": 2.12, "r²SCAN-D4": 2.03, "B2GP-PLYP-D3(BJ)": 2.1, "CCSD(T)": 1.91}, {"member": "e⁻ + AuMe3(PMe3) → AuMe2(PMe3)⁻ (as loosely held pieces) + CH3", "note": "AuMe2(PMe3)⁻ has 1 stretched or broken Au–P bond (4.44 Å). Without the long bond, its pieces are C2H6Au (Hirshfeld charge -0.87) and C3H9P (Hirshfeld charge -0.13). So this value isn't comparable with an intact ion's.", "ωB97M-V": 0.45, "PBE0-D3(BJ)": 0.58, "r²SCAN-D4": 0.54, "B2GP-PLYP-D3(BJ)": 0.56, "CCSD(T)": 0.4}], "agreement": {"margin": 0.05, "all methods": {"on_each_member's_sign": {"agree": 2, "disagree": 0}, "on_each_pair's_order": {"agree": 1, "disagree": 0}}, "PBE0-D3(BJ) against ωB97M-V": {"on_each_member's_sign": {"agree": 2, "disagree": 0}, "on_each_pair's_order": {"agree": 1, "disagree": 0}, "mean_difference": 0.02, "mean_absolute_difference_as_percent_of_the_mean_size": 8.3, "mean_absolute_difference_in_changes_between_members_as_percent_of_their_mean_size": 12.5}, "r²SCAN-D4 against ωB97M-V": {"on_each_member's_sign": {"agree": 2, "disagree": 0}, "on_each_pair's_order": {"agree": 1, "disagree": 0}, "mean_difference": -0.045, "mean_absolute_difference_as_percent_of_the_mean_size": 10.2, "mean_absolute_difference_in_changes_between_members_as_percent_of_their_mean_size": 15.3}, "B2GP-PLYP-D3(BJ) against ωB97M-V": {"on_each_member's_sign": {"agree": 2, "disagree": 0}, "on_each_pair's_order": {"agree": 1, "disagree": 0}, "mean_difference": 0.0, "mean_absolute_difference_as_percent_of_the_mean_size": 8.3, "mean_absolute_difference_in_changes_between_members_as_percent_of_their_mean_size": 12.5}, "CCSD(T) against ωB97M-V": {"on_each_member's_sign": {"agree": 2, "disagree": 0}, "on_each_pair's_order": {"agree": 1, "disagree": 0}, "mean_difference": -0.175, "mean_absolute_difference_as_percent_of_the_mean_size": 13.2, "mean_absolute_difference_in_changes_between_members_as_percent_of_their_mean_size": 14.2}}}]}